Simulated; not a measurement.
{"formula": "Ga4SnSe7", "space_group": "Pc", "property": "the gap in a hybrid that is tuned to an exact condition in this crystal", "method": {"name": "an optimally tuned hybrid, starting from the crystal as relaxed in r²SCAN+rVV10", "program": "Our DFT code; Quantum ESPRESSO 7.5 and the patched development version 8.0dev_s227 for the tuning; Wannier90 4.0.3", "run_in": "an optimally tuned hybrid with spin–orbit coupling", "in_general": "It is a PBE-based variant of Wing et al.'s hybrid (arXiv:2012.03278). Exact exchange has a share 1/ε∞ at long range. At short range it is tuned until removing an electron from a valence Wannier function costs its level's depth. Elements beyond Ni bring spin–orbit coupling. On 16 simple solids' measured cells, ours missed measured gaps by 0.13 eV on average, 0.4 at worst, allowing for omitted zero-point motion. Quantum ESPRESSO gives the energies, Wannier90 the function, pydefect the images' term and our DFT code the bands. Our own scripts find the share and the function's level and spread, and take spin–orbit coupling and off-mesh edges from a simpler hybrid.", "caveats": ["With r²SCAN's permittivity in place of a hybrid's, this version's gaps lay 0.1 eV under the published method's on average in 16 solids, and 0.3 eV under at most."]}, "notes": ["The crystal as relaxed in r²SCAN+rVV10 was calculated, with no atom moved, in a hybrid based on PBE whose share of exact exchange changes smoothly with the distance between electrons, from one value to another, and is half-way at 1.3 Å. That distance, set by a range parameter of 0.2 per bohr, is held fixed. Quantum ESPRESSO and Wannier90 tuned the share, and our DFT code gave the bands."], "structure": {"cell": {"a": 7.592, "b": 6.676, "c": 13.044, "beta": 106.78}, "sites": [["Ga", "2a", 0, 0.0614, 0], ["Ga", "2a", 0.2489, 0.4238, 0.5076], ["Ga", "2a", 0.3726, 0.2476, 0.2429], ["Ga", "2a", 0.5031, 0.073, 0.0028], ["Sn", "2a", 0.847, 0.3685, 0.1936], ["Se", "2a", 0.0909, 0.0583, 0.194], ["Se", "2a", 0.2115, 0.2444, 0.9232], ["Se", "2a", 0.3727, 0.413, 0.695], ["Se", "2a", 0.487, 0.2683, 0.4393], ["Se", "2a", 0.6096, 0.0537, 0.1965], ["Se", "2a", 0.7293, 0.2676, 0.9535], ["Se", "2a", 0.9539, 0.2745, 0.4344]], "relaxed_in": "r²SCAN+rVV10", "starting_structure": "a measured one from the Crystallography Open Database"}, "values": {"band_gap_by_the_optimally_tuned_hybrid_in_eV": 3.02, "excess_of_the_least_direct_gap_over_the_band_gap_by_the_optimally_tuned_hybrid_in_eV": 0.05, "tuned_share_of_exact_exchange_at_short_range_in_%": 32.6, "spread_of_the_Wannier_function_that_it's_tuned_on_in_Å²": 2.76}, "notes_on_the_results": {"notes": ["At long range the share is 14.7%, the inverse of the electronic permittivity, which by perturbation theory in r²SCAN is 6.81, the mean of the principal values 6.43, 6.96 and 7.03.", "The share at short range was tuned on a Wannier function of the topmost isolated valence bands (17 per formula unit). Of the functions nearest to Se, which make up 92% of the levels near the valence top, it had the highest mean level in a first trial. Its centre is at Se, and its spread is 2.76 Å².", "In exact theory, taking an electron out of the highest filled level costs just that level's depth. A solid's bands are too spread out to show whether a hybrid obeys this, so it is asked of the function. In a cell of 48 atoms, with 0.27 eV added for the hole's periodic images, taking the electron out cost 0.12 eV more than the depth at a share of 26%, and 0.01 eV less than the depth at a share of 33%. A straight line through those gives the tuned share, 32.6%. An error of a tenth in the images' term would move that by 1.5 points.", "Band gap in the tuned hybrid, with spin–orbit coupling: 3.02 eV, indirect, from a point near k = (0.42, 0, −0.17) to Γ. The least direct gap is 3.07 eV, at Γ. Without the coupling the band gap is 3.04 eV. The change that the coupling makes was found on a coarser k-mesh. Here k is in the reciprocal axes of the conventional cell."]}, "run_times": {"this_calculation": ["Our DFT code, r²SCAN DFPT permittivity and Born charges with their ground state (24 atoms, 24 k-points, further k-points of its own for the field's response): 4.6 min on 16 vCPUs (AMD EPYC).", "pydefect, image-charge correction: 1 s on 4 vCPUs (Intel Xeon).", "Our DFT code, PBE0 single point with band energies (24 atoms, 18 k-points, bands at 8 k-points): 7.3 min on 32 vCPUs (Intel Xeon).", "Our DFT code, PBE0 single point with band energies (24 atoms, 9 k-points, bands at 9 k-points): 13 min on 16 vCPUs (Intel Xeon).", "Our DFT code, range-separated hybrid single point (24 atoms, 18 k-points): 2.1 min on 32 vCPUs (AMD EPYC).", "Our DFT code, range-separated hybrid single point (24 atoms, 9 k-points): 2.0 min on 16 vCPUs (AMD EPYC).", "Our DFT code, r²SCAN+SOC single point with band energies (24 atoms, 12 k-points, with a search for the band edges over many further k-points): 46 s on 16 vCPUs (AMD EPYC).", "Our DFT code, PBE0+SOC single point with band energies (24 atoms, 9 k-points, bands at 2 k-points): 48 min on 8 vCPUs (Intel Xeon)."]}}